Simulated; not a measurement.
{"formula": "Ta2Cu", "space_group": "I4/mcm", "property": "orbital make-up of the electronic states", "method": {"name": "r²SCAN, with Löwdin's projections of the states", "program": "our DFT code", "known_error": "In our tests on 61 crystals, our DFT code and VASP agreed within 0.05 eV on a centre and 1 point on a share nine times in ten, but another choice of orbitals often changes a share by 10 to 60% of itself, and typically moves a centre by 0.1 eV, or by 0.3 for an early metal's d and 0.7 for a metal's p."}, "notes": ["Our DFT code projects the states on free atoms' orbitals, made orthogonal by Löwdin's method, and our own script averages over energy, so counts and shares are approximate.", "A shell's centre is the mean energy of the middle 80% of its filled states, over all its element's atoms, and its marks are the means around their 10% and 90% points. Its count includes its share of the bonds, so a formally empty shell has one too.", "Energies are from the Fermi level, and states are counted down to −12 eV, or −17 for Ta 5d. A shell may have gaps between its marks, so its centre is a mean and needn't be a level. Weight in a distant band can pull a mark far out, and the centre too.", "Densities of states are of both spins, and are converged to about 5%, except beside narrow peaks and in dips. Those at the Fermi level are averaged over about 0.1 eV, so beside a steep edge they take in its tail.", "The rest of the states lies in shells that aren't named, such as most elements' outer s, or in no orbital, as between the atoms. Most metals' empty p shells aren't projected on, so their neighbours' counts and shares take in part of that weight.", "These states are calculated without spin–orbit coupling, which would split Ta 5d."], "structure": {"cell": {"a": 6.295, "c": 4.8}, "sites": [["Ta", "8h", 0.1557, 0.6557, 0], ["Cu", "4a", 0, 0, 0.25]], "relaxed_in": "r²SCAN", "starting_structure": "a calculated one from the Alexandria database"}, "values": {"filled_shells": {"Ta 5d": {"electrons_per_atom": 4.1, "centre_eV": -2.12, "lower_mark_eV": -4.9, "upper_mark_eV": -0.5}, "Cu 3d": {"electrons_per_atom": 9.5, "centre_eV": -4.09, "lower_mark_eV": -5.0, "upper_mark_eV": -2.7}}, "states_at_the_fermi_level_per_eV_per_atom": 0.62, "mean_states_per_eV_per_atom_in_ranges_from_the_fermi_level": {"−1.5 to 0 eV": 0.97, "−0.3 to 0 eV": 0.67, "0 to 0.3 eV": 0.75, "0 to 1.5 eV": 0.71}, "shares_at_the_fermi_level_percent": {"Ta 5d": 75, "Cu 3d": 8, "the rest": 17}, "states_at_the_fermi_level_per_eV_per_atom_of_its_element": {"Ta 5d": 0.7, "Cu 3d": 0.15}}, "ground_state": {"method": "r²SCAN", "program": "our DFT code", "energy_above_hull_meV_per_atom": 35, "magnetic_order": "none"}, "notes_on_the_results": {"notes": ["Within 1.5 eV of the Fermi level the density of states, per eV and atom and averaged over about 0.1 eV, is highest (1.28) at the lower end of that range. Within 1.5 eV of the Fermi level it is lowest (0.48) at +1.20 eV."]}, "run_times": {"this_property": ["Our DFT code, r²SCAN single point with density of states (6 atoms, 9×9×9 k-mesh, 17×17×17 k-mesh for the density of states): 13 s on 16 vCPUs (AMD EPYC)."]}}